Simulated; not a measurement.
{"formula": "LiSrTiF6", "space_group": "Cc", "property": "Bader charges", "method": {"name": "r²SCAN+U (U = 1.4 eV on Ti), with Bader's analysis of the density", "program": "our DFT code", "known_error": "In our tests on over 100 crystals, our DFT code's and VASP's mean charges of an element differed by 0.01 e in the median, and by about 0.3 e at most, in perchlorates, where our DFT code's match a calculation with all the electrons."}, "notes": ["A Bader charge is not an oxidation state: in a salt it's usually smaller, and in an alloy it also counts how the atoms share the space.", "Our own script averages the atoms' charges, and gives any maximum of the density on a bond between two like atoms of a non-metal or metalloid to those atoms.", "The remaining notes are on the crystal's structure and ground state.", "In our tests on five chlorides and bromides, the gap in r²SCAN with a U was up to 1.5 eV too narrow. We have tested no fluoride, whose gap may be several eV too narrow.", "r²SCAN+U can choose the wrong magnetic order, or give one to a crystal that really has none.", "A U can give moments to a compound with one d electron that really has none, as it does the metal SrVO₃, and VO₂, whose ions really pair.", "With a U, an order of the d orbitals can distort a crystal far more than it really does."], "caution": "The crystal's structure or ground state is in some doubt; see the notes after the results.", "structure": {"cell": {"a": 5.27, "b": 9.037, "c": 10.442, "beta": 90.26}, "sites": [["Li", "4a", 0, 0.1698, 0], ["Sr", "4a", 0.0103, 0.4991, 0.2497], ["Ti", "4a", 0.0074, 0.1662, 0.4999], ["F", "4a", 0.1443, 0.0062, 0.6031], ["F", "4a", 0.1877, 0.3158, 0.6079], ["F", "4a", 0.1916, 0.3183, 0.1046], ["F", "4a", 0.3204, 0.1779, 0.394], ["F", "4a", 0.3334, 0.1874, 0.8961], ["F", "4a", 0.3714, 0.4984, 0.3939]], "relaxed_in": "r²SCAN+U (U = 1.4 eV on Ti)", "starting_structure": "a calculated one from the Materials Project"}, "values": {"mean_charges_e": {"Li": 0.92, "Sr": 1.76, "Ti": 2.2, "F": -0.81}, "mean_basin_volumes_Å3": {"Li": 2.9, "Sr": 17.6, "Ti": 8.0, "F": 15.9}}, "ground_state": {"method": "r²SCAN+U", "program": "our DFT code", "energy_above_hull_meV_per_atom": 18, "magnetic_order": "ferromagnetic", "kind_of_order_is_decided_in_this_method": false}, "notes_on_the_results": {"notes": ["The remaining notes are on the crystal's structure and ground state.", "The crystal's relaxation began in space group P-31c with 18 atoms in the primitive cell, and didn't keep that symmetry.", "The magnetic order is undecided, since the lowest states are too close to rank with confidence."]}, "run_times": {"this_property": ["Our DFT code, r²SCAN+U single point with Bader charges (18 atoms, 144 k-points, spin-polarised): 63 s on 16 vCPUs (AMD EPYC)."]}}